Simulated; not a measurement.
{"property": "adsorption energy beyond DFT", "adsorbate": "Hacac", "adsorbate_name": "acetylacetone (enol)", "adsorbate_formula": "C5H8O2", "surface": "bare W(110)", "series": ["Adsorption of the β-diketones on bare W(110), changing the end groups", "Adsorption of Hacac on the close-packed faces of bare metals, changing the metal", "Adsorption of Hacac on the metals, nitrides and oxides that meet in selective deposition, changing the surface"], "definition": "The energy of the slab with one adsorbate, less those of the relaxed clean slab and the free adsorbate, so that a negative one means binding. It has no zero-point, thermal or spin–orbit term.", "slab": "The slab was cut from the bulk crystal, with 4 atomic layers. The lowest 2 are held at the bulk's places. Its cell has 64 W, and one adsorbate on one side, which is 0.88 per nm².", "structures": "A value beyond DFT is from single points on r²SCAN+rVV10's lattice and structures, and not at its own minimum. The structure with the adsorbate is the lowest found in which it stays whole, from poses that learned potentials proposed. 2 of its O are each bonded to 1 W of the surface; 4 of its C are each bonded to 1 W of the surface; 1 of its C is bonded to 2 W of the surface; 2 of its H are each bonded to 1 W of the surface.", "methods": {"RPA": "Exact exchange and the RPA's correlation on PBEsol's orbitals, with PAW, cutoffs of 570 eV for the orbitals and 200 eV for the response, and the DFT code's own corrections for that cutoff and for the mesh. It takes the whole slab, without spin, in a cell 24 Å high, with a shifted 2×2 mesh, and the free adsorbate in a box. The slab has Fermi–Dirac smearing of 0.1 eV.", "the functionals": "Plane-wave PAW DFT, with a dipole correction and Gaussian smearing of 0.2 eV, extrapolated to none. r²SCAN+rVV10 relaxed the slabs at a cutoff of 570 eV with a Γ-centred 3×3 mesh. rev-vdW-DF2 and vdW-DF2 each relaxed the lowest structure and its references again, with no search of its own (so a looser form may be lower in it) and with the slab scaled to its own lattice, at 510 eV (570 for vdW-DF2). The free adsorbate is in a box, at Γ with 0.01 eV of smearing, relaxed from a conformer that the learned potential OrbMol chose. The DFT code's cutoffs are the middle of a smooth edge, and its single points have its search for lower electronic states. The slab's runs have no spin."}, "known_errors": {"beyond DFT": "This sort of face and adsorbate is unchecked against measurements. Against 16 measured energies of NH₃ and small organic molecules on Cu, Ag, Au and Pt, RPA erred by 0.12 eV (18%) on average, and missed our marks for changes between like cases; r²SCAN+rVV10 erred by 0.22 eV (31%) in the same cases. In tests of convergence alone, a finer mesh or a higher response cutoff moved the RPA by 0.01 eV (1%) on average.", "the functionals": "Against 16 measured energies of NH₃ and small organic molecules on Cu, Ag, Au and Pt, r²SCAN+rVV10 failed our check. It missed them by 0.22 eV on average (31% of their mean), always binding too strongly, and changes between like cases by 0.22 eV (42%). The other methods' errors in the energies were 11% in rev-vdW-DF2, 34% in vdW-DF2 and 55% in RPBE (4 cases). Against the RPA on its own structures, on Cu, Ru, Mo and TiN, r²SCAN+rVV10 bound molecules more strongly by 0.42 eV on average (44%, in 38 cases), and atoms and radicals by 0.45 eV (12%, in 17). rev-vdW-DF2 did so by 21% and 13%. In 70 random cases, two searches that were at least as thorough as this one differed by over 0.05 eV in five (by up to 1.2 eV, or about 50%), and in a sixth only one of them found a minimum with the molecule whole. So a lower structure is missed in a few per cent or more. In 25 cases, 1.3 to 2 times the area moved the energy by 0.02 eV on average (1%), and 0.19 at most. On ten metallic faces two more held layers moved CO's and O's energies by 0.06 eV on average (2%), and by 0.13 at most."}, "doubts": ["Some of these results are doubtful; see the notes after them."], "adsorption_energy_eV": {"RPA": -2.45, "r²SCAN+rVV10": -3.12, "rev-vdW-DF2": -2.65, "vdW-DF2": -1.48}, "agreement": "All the methods agree on the sign.", "structure": {"about": "In Å, from the slab's nearest atom, with z along the outward normal.", "cell_ang": [[10.951, 0.0, 0.0], [-3.65, 10.325, 0.0], [0.0, 0.0, 28.0]], "adsorbate": ["C -1.70 -2.00 2.56", "C -1.59 -0.63 1.95", "O -0.32 -0.08 1.99", "C -2.71 0.26 2.15", "C -2.60 1.69 1.84", "C -3.66 2.56 2.48", "O -1.28 2.27 2.07", "H -0.98 -2.07 3.38", "H -1.36 -2.88 1.92", "H -2.70 -2.22 2.92", "H -3.53 -0.07 2.77", "H -4.29 3.22 1.78", "H -4.40 1.97 3.01", "H -3.18 3.29 3.13", "H -0.69 1.50 2.29"], "nearest_atoms_of_the_slab": ["W 0.00 0.00 0.00", "W -3.70 2.61 -0.06", "W -1.87 -2.55 -0.09", "W -0.93 2.64 -0.06", "W -2.84 0.00 -0.03", "W -4.60 5.20 -0.17", "W -6.45 2.60 -0.15", "W 0.90 -2.57 -0.17", "W -5.55 0.02 -0.15", "W -4.63 -2.55 -0.15", "W 1.79 2.62 -0.15", "W -1.86 5.21 -0.16", "W 2.70 0.04 -0.14", "W -3.69 -5.13 -0.13"]}, "notes_on_the_results": {"doubts": ["The RPA's value includes a correction of +0.36 eV for its mesh, which may be too coarse."]}, "run_times": ["the RPA on PBEsol's orbitals, in the DFT code, 2 runs (64 to 79 atoms): 236 to 263 s each on one H200.", "the RPA on PBEsol's orbitals, for the free adsorbate, in the DFT code (15 atoms): 66 s on one H100."]}